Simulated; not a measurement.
{"formula": "CsRbCd2Sb2", "space_group": "P-3m1", "property": "refractive index and optical absorption", "method": {"name": "r²SCAN+rVV10 by independent particles, moved to HSE06's gap, without excitons, local fields, phonons or spin–orbit coupling", "program": "dft", "known_error": "In our tests on 54 crystals with direct gaps over 1.2 eV, it missed the refractive index measured below the gap by 3% on average, while Abbe numbers were about a quarter too high, and absorption near the edge was often only half the measured."}, "notes": ["If p, d or f levels of Sb form a band edge, spin–orbit coupling mixes them, which can shrink the spread between polarisations.", "The remaining notes are on the crystal's structure and ground state.", "The ground state's two gaps alone don't show whether spin–orbit coupling has inverted the bands.", "With spin–orbit coupling a gap in r²SCAN+rVV10 is usually too narrow, unless the bands are inverted, so it needn't be nearer the real one than the gap without."], "caution": "Some of these results are doubtful; see the notes after them.", "values": {"refractive_index_at_long_wavelengths": 3.21, "electronic_permittivity": 10.3, "refractive_index_at_589_nm": 3.41, "refractive_index_at_589_nm_by_polarisation": {"across c": 3.76, "along c": 2.62}, "birefringence_at_long_wavelengths": 1.292, "birefringence_at_589_nm": 1.138, "abbe_number": null, "onset_of_direct_absorption_at_1_per_μm_eV": 0.77, "onset_above_band_gap_eV": 0.02, "onset_of_direct_absorption_at_10_per_μm_eV": 1.11, "direct_absorption_at_589_nm_per_μm": 17, "efficiency_of_an_ideal_solar_cell_0.5_μm_thick_by_direct_absorption_percent": 24.4}, "structure": {"cell": {"a": 4.839, "c": 11.241}, "sites": [["Cs", "1a", 0, 0, 0], ["Rb", "1b", 0, 0, 0.5], ["Cd", "2d", "1/3", "2/3", 0.2628], ["Sb", "2d", "1/3", "2/3", 0.7405]], "relaxed_in": "r²SCAN+rVV10", "starting_structure": "a calculated one from the Open Quantum Materials Database"}, "ground_state": {"method": "r²SCAN+rVV10", "program": "dft", "energy_above_hull_meV_per_atom": 15, "magnetic_order": "none"}, "notes_on_the_results": {"notes": ["Every transition is moved up by 0.27 eV, which makes the least direct gap 0.75 eV, as in HSE06. That is also its band gap.", "The transition across r²SCAN+rVV10's least direct gap, at Γ, is allowed: its Kane energy 2|p|²/m is 10.72 eV, as a mean over polarisations (16 across c and 0.00 along c). That is summed over the 2 transitions within about 0.03 eV of the lowest.", "Some polarisation reaches 1 per μm at 0.76 eV, and at 2.12 eV all of them do, a spread of 1.36 eV. By axis, it is first reached at 0.76 eV across c and 2.12 eV along c.", "Up to 8 eV, the mean ε₂, smoothed by 0.1 eV, has peaks of 6.1 at 1.2 eV, 14 at 3.1 eV and 5.7 at 5.8 eV.", "Light of 589 nm lies above the direct gap, so the index there is the real part of a complex one, which we haven't tested and which can change fast with the wavelength. The mean index rises by 0.0695 from 656 to 486 nm, for an Abbe number of 34.6, which doesn't count, since the crystal absorbs at or near those wavelengths.", "Sunlight (AM1.5G) offers 57.6 mA/cm² above the band gap of 0.75 eV, of which a film 500 nm thick on a mirror, with no reflection at its front, absorbs 56.3. With only the radiative loss of a perfect absorber with that gap, a film's efficiency would be 24.4%.", "Spin–orbit coupling, which is left out, narrows the least direct gap by 0.22 eV, and may move the onsets by as much.", "The onsets share the error of HSE06's gap. In our tests on 27 semiconductors to which it gave under 1 eV, HSE06 missed the measured gap by 0.2 eV on average.", "The remaining notes are on the crystal's structure and ground state.", "In r²SCAN+rVV10, a gap as narrow as this crystal's is often half the real one, or less."]}, "run_times": {"this_property": ["HSE06 single point with band energies (6 atoms, 72 k-points, bands at 1 k-point): 26 s on 16 vCPUs (Intel Xeon).", "r²SCAN+rVV10 single point with independent-particle optics (6 atoms, 243 k-points, 83 bands, k·p interpolation between the k-points): 60 s on 4 vCPUs (Intel Xeon).", "r²SCAN+rVV10 single point with independent-particle optics (6 atoms, 243 k-points, 1 k-point for the optics, 9 empty bands): 29 s on 4 vCPUs (Intel Xeon).", "Together these used 13 vCPU-minutes."]}}